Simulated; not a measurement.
{"material": "amorphous SiO₂/largely crystalline HfO₂ with an oxide layer of 50% Ba and 50% V", "family": "dipole layers between amorphous silica and largely crystalline hafnia", "design": {"dopant": "Ba", "codopant": "V", "share": 50}, "added_cations_1e14_per_cm2": {"Ba": 3.63, "V": 3.63}, "method": "Learned potentials made this structure. NEP89 quenched the two films, and PET-MAD relaxed them, and then, with every mass set to 25 u, melted the middle of the stack at 5000 K, held it at 3200 K for 4.5 ps, cooled it to 1400 K in 9 ps and then to 100 K, and relaxed it. r²SCAN at 500 eV (PAW, Γ point, dipole correction) then relaxed it for up to 12 steps, towards 0.12 eV/Å. Atoms tagged 0 stayed where the potentials put them, and those tagged 2 moved as one body. The undoped stacks' and crystalline oxides' values were calculated beforehand in the DFT code, with the same PAW files. A threshold shift is the vacuum step of a blank, which is the same stack with a layer of HfO₂, less this stack's.", "check_against_measurements": "This method missed its check: for six elements, differences between mean shifts were 0.32 V off, where 0.25 was allowed and predicting no change gives 0.44. That supports a large change's direction, and not its size. The other quantities are unchecked. No measured shift was compared for Ba. No measured shift was compared for V.", "limits": "There is no silicon channel, gate metal or fixed charge, and the layer was put at the interface by hand. The potentials have no explicit long-range electrostatics. PET-MAD's energies favour large dipoles more than r²SCAN's do, so it probably exaggerates differences between layers. The slab's free faces can set its gap. The melt's height is fixed by an assumed volume for each oxide, which the added thickness mostly repeats.", "note": "This is one small glass. Its step scatters from glass to glass by 0.6 to 1.2 V, depending on the layer, so only the mean of many is a prediction. A state's shares are as the DFT code divides it among the atoms, and another division would give other shares.", "zero_of_the_shifts": "The blank only adds HfO₂ to HfO₂, which should shift nothing, yet its vacuum step lies 0.26 ± 0.05 V from that of the stack with no layer, for an unknown cause. So the zero of these shifts is unsure by about that much, and those from the blank were mostly more negative than the measured ones.", "threshold_shift_of_all_cells_V": {"mean": -0.621, "standard_error": 0.083, "cells": 127, "mean_from_the_stack_with_no_layer": -0.362}, "r2SCAN": {"vacuum_step_hafnia_less_silica_eV": -0.106, "slab_gap_eV": 1.89, "highest_filled_state_shares": {"Si": 0.0, "O": 0.95, "Hf": 0.05, "Ba": 0.0, "V": 0.0}, "lowest_empty_state_shares": {"Si": 0.0, "O": 0.26, "Hf": 0.02, "Ba": 0.0, "V": 0.71}, "threshold_shift_V": -2.036, "largest_force_left_eV_per_angstrom": 0.099, "dopants": {"Ba": {"effective_coordination_number": 4.66, "oxygen_bond_angstrom": 2.694, "share_of_its_oxygens_on_Si": 0.62, "share_of_its_oxygens_on_Hf": 0.33}, "V": {"effective_coordination_number": 3.86, "oxygen_bond_angstrom": 1.715, "share_of_its_oxygens_on_Si": 0.33, "share_of_its_oxygens_on_Hf": 0.33}}, "Si_O_Si_bridges": 42, "oxygens_on_one_Si": 12, "O_O_bonds": 0}, "structure_from_the_learned_potentials": {"cell_angstrom": [10.5, 10.5, 30.0], "elements": "Si Si O O O Si O Si Si O O Si O O Si O O O O O O Si O O Si Si Si Si O O O Si O O O O Si O Si O O O O O Si O O O Si O O Si O Si O O Si O O O Si O Si O O O O O Si O Si O Hf O Hf O O O O O O O O O Hf Hf Hf Hf O O O O O O O Hf Hf Hf O O O O O Hf Hf O O O O Hf O Hf O O O Hf O Hf Hf O Hf O O Hf O O O O Hf Hf Hf O Hf O O O O O Hf O Hf O O O Ba O O O Ba O O O V Ba O O Ba O V O O V V O O O", "tags": "1101001110111000010010110100001001100010000000110111110001011111001110111111111111212121212221121122212222212222121221221212122121211121211112221111111111111111111111", "positions_angstrom": [[7.78, 5.258, 12.795], [5.65, 7.449, 9.531], [6.332, 1.3, 5.231], [8.888, 8.989, 11.462], [5.314, 8.679, 8.438], [4.929, 1.329, 6.084], [5.218, 1.671, 11.847], [7.165, 3.554, 10.295], [3.663, 9.215, 13.997], [9.841, 3.925, 6.958], [5.711, 2.948, 9.76], [5.521, 9.981, 16.239], [0.988, 3.304, 11.636], [1.359, 10.039, 5.477], [8.41, 9.022, 7.425], [3.289, 8.158, 5.658], [5.456, 6.79, 6.454], [7.13, 4.806, 11.347], [3.045, 9.826, 7.67], [9.927, 9.384, 6.996], [4.386, 6.562, 10.042], [8.284, 3.799, 7.42], [3.066, 2.596, 10.212], [0.779, 9.966, 15.288], [10.483, 0.13, 6.123], [7.9, 10.045, 14.245], [7.74, 1.018, 6.005], [6.879, 6.454, 7.149], [4.402, 2.863, 6.165], [0.426, 1.409, 6.993], [2.646, 7.993, 14.535], [3.821, 6.833, 6.437], [3.861, 0.31, 5.394], [7.771, 2.362, 11.254], [0.472, 8.065, 12.712], [8.003, 7.577, 6.82], [0.567, 2.962, 7.384], [3.082, 6.84, 7.915], [1.631, 3.456, 10.2], [7.867, 2.301, 6.992], [8.279, 9.181, 9.017], [9.19, 0.723, 5.252], [6.716, 6.516, 8.768], [3.444, 5.372, 5.81], [4.472, 10.071, 8.444], [1.948, 3.514, 6.81], [5.622, 1.053, 16.714], [4.277, 0.366, 9.849], [2.856, 9.693, 6.04], [8.589, 8.62, 13.912], [0.348, 7.153, 15.832], [3.337, 5.737, 9.091], [6.488, 8.06, 10.765], [10.081, 0.163, 16.167], [8.104, 3.951, 9.011], [0.556, 2.949, 9.002], [3.469, 4.04, 6.76], [8.98, 0.528, 14.948], [7.447, 10.14, 6.787], [6.796, 9.634, 15.301], [6.772, 1.189, 11.762], [9.447, 9.598, 17.19], [9.414, 7.958, 12.626], [8.938, 6.403, 12.462], [3.98, 4.497, 8.265], [5.157, 0.792, 7.618], [2.103, 5.07, 9.929], [6.903, 0.073, 10.622], [4.531, 1.923, 10.358], [7.414, 4.981, 6.724], [7.641, 9.171, 10.468], [7.269, 0.525, 13.14], [7.696, 6.646, 20.62], [7.658, 10.465, 19.128], [7.583, 1.364, 20.606], [4.632, 5.572, 18.832], [4.336, 2.732, 19.044], [9.32, 8.036, 21.112], [5.935, 5.461, 20.994], [3.846, 0.339, 18.586], [7.765, 7.954, 19.048], [9.29, 2.781, 21.046], [2.389, 9.669, 24.761], [5.027, 3.6, 16.758], [2.387, 2.984, 23.235], [0.99, 3.247, 17.32], [5.886, 8.233, 23.241], [9.44, 9.394, 19.406], [4.137, 6.83, 22.755], [0.668, 0.055, 19.074], [9.388, 9.665, 24.765], [7.636, 9.352, 22.948], [2.386, 1.608, 24.708], [10.439, 1.678, 16.568], [3.986, 5.809, 12.915], [4.139, 0.319, 24.332], [2.268, 9.195, 19.33], [9.17, 3.947, 19.318], [2.387, 6.859, 24.71], [0.637, 9.352, 22.945], [0.64, 6.831, 22.754], [2.222, 8.65, 17.246], [0.637, 4.102, 22.942], [5.887, 2.985, 23.235], [7.638, 0.318, 24.334], [2.385, 4.417, 24.762], [7.636, 6.832, 22.754], [2.384, 4.738, 17.307], [4.136, 1.581, 22.751], [7.638, 5.568, 24.334], [0.64, 1.58, 22.749], [9.387, 2.984, 23.235], [2.294, 8.063, 21.119], [5.888, 4.413, 24.764], [5.876, 2.769, 21.088], [4.137, 5.568, 24.336], [7.638, 1.58, 22.75], [6.018, 9.179, 19.39], [0.638, 5.568, 24.333], [9.388, 6.855, 24.708], [0.722, 1.424, 20.64], [4.138, 4.103, 22.947], [2.356, 5.589, 20.447], [9.387, 8.234, 23.239], [2.465, 0.179, 20.772], [4.14, 9.355, 22.944], [9.387, 1.604, 24.704], [7.568, 5.274, 18.95], [2.388, 8.235, 23.238], [4.032, 1.47, 20.698], [0.638, 0.319, 24.331], [6.064, 7.977, 21.048], [4.11, 6.572, 20.511], [4.111, 8.279, 19.392], [5.887, 9.662, 24.769], [7.544, 2.73, 19.016], [9.388, 4.415, 24.762], [2.391, 2.653, 21.161], [5.877, 4.194, 19.456], [3.06, 4.152, 14.926], [0.758, 6.658, 20.7], [5.888, 1.603, 24.702], [7.638, 4.103, 22.945], [5.884, 6.854, 24.71], [7.742, 2.864, 15.949], [3.013, 10.184, 12.96], [4.176, 9.948, 15.358], [0.562, 2.901, 19.168], [8.151, 7.249, 16.614], [9.757, 4.251, 17.346], [4.942, 8.312, 13.488], [5.716, 0.252, 20.667], [1.456, 8.372, 15.796], [0.89, 0.476, 12.432], [0.563, 7.956, 19.177], [6.63, 6.136, 13.616], [1.316, 5.544, 13.092], [5.728, 8.921, 17.393], [3.782, 4.712, 16.273], [9.557, 5.506, 20.515], [2.715, 2.003, 16.86], [4.981, 6.597, 13.902], [4.166, 1.726, 17.613], [9.421, 0.3, 20.877], [8.297, 4.18, 13.828], [4.641, 6.199, 15.596]]}, "structure_after_r2SCAN": {"cell_angstrom": [10.5, 10.5, 30.0], "elements": "Si Si O O O Si O Si Si O O Si O O Si O O O O O O Si O O Si Si Si Si O O O Si O O O O Si O Si O O O O O Si O O O Si O O Si O Si O O Si O O O Si O Si O O O O O Si O Si O Hf O Hf O O O O O O O O O Hf Hf Hf Hf O O O O O O O Hf Hf Hf O O O O O Hf Hf O O O O Hf O Hf O O O Hf O Hf Hf O Hf O O Hf O O O O Hf Hf Hf O Hf O O O O O Hf O Hf O O O Ba O O O Ba O O O V Ba O O Ba O V O O V V O O O", "tags": "1101001110111000010010110100001001100010000000110111110001011111001110111111111111212121212221121122212222212222121221221212122121211121211112221111111111111111111111", "positions_angstrom": [[7.484, 5.42, 12.767], [5.656, 7.456, 9.532], [6.332, 1.3, 5.231], [8.8, 9.103, 11.548], [5.314, 8.679, 8.438], [4.929, 1.329, 6.084], [5.158, 1.717, 11.826], [7.122, 3.593, 10.277], [3.43, 9.555, 14.221], [9.841, 3.925, 6.958], [5.685, 2.955, 9.73], [5.35, 10.449, 16.429], [0.922, 3.36, 11.62], [1.359, 10.039, 5.477], [8.41, 9.022, 7.425], [3.289, 8.158, 5.658], [5.456, 6.79, 6.454], [7.055, 4.884, 11.265], [3.045, 9.826, 7.67], [9.927, 9.384, 6.996], [4.402, 6.553, 10.027], [8.284, 3.799, 7.42], [3.034, 2.628, 10.204], [0.594, 10.495, 15.565], [10.483, 0.13, 6.123], [7.721, 10.301, 14.386], [7.74, 1.018, 6.005], [6.879, 6.454, 7.149], [4.402, 2.863, 6.165], [0.426, 1.409, 6.993], [2.383, 8.444, 14.876], [3.821, 6.833, 6.437], [3.861, 0.31, 5.394], [7.72, 2.437, 11.278], [0.242, 8.103, 12.979], [8.003, 7.577, 6.82], [0.567, 2.962, 7.384], [3.082, 6.84, 7.915], [1.606, 3.477, 10.198], [7.867, 2.301, 6.992], [8.279, 9.181, 9.017], [9.19, 0.723, 5.252], [6.716, 6.516, 8.768], [3.444, 5.372, 5.81], [4.472, 10.071, 8.444], [1.948, 3.514, 6.81], [5.412, 1.539, 16.838], [4.25, 0.382, 9.834], [2.856, 9.693, 6.04], [8.377, 8.855, 14.057], [0.105, 7.824, 16.403], [3.336, 5.738, 9.093], [6.468, 8.117, 10.754], [9.826, 0.689, 16.33], [8.104, 3.951, 9.011], [0.556, 2.949, 9.002], [3.469, 4.04, 6.76], [8.778, 0.853, 15.03], [7.447, 10.14, 6.787], [6.607, 10.01, 15.474], [6.713, 1.252, 11.747], [9.178, 10.28, 17.468], [9.191, 8.116, 12.804], [8.632, 6.597, 12.564], [3.98, 4.497, 8.265], [5.157, 0.792, 7.618], [2.078, 5.084, 9.898], [6.893, 0.155, 10.582], [4.491, 1.945, 10.339], [7.414, 4.981, 6.724], [7.618, 9.238, 10.473], [7.158, 0.613, 13.136], [7.476, 7.462, 20.943], [7.421, 11.255, 19.428], [7.367, 2.149, 20.914], [4.309, 6.205, 19.221], [4.279, 3.377, 19.205], [9.11, 8.855, 21.421], [5.742, 6.282, 21.322], [3.853, 0.932, 18.855], [7.548, 8.752, 19.383], [9.07, 3.613, 21.333], [2.171, 10.505, 25.065], [4.663, 3.958, 16.709], [2.168, 3.821, 23.54], [0.627, 3.75, 17.505], [5.668, 9.07, 23.545], [9.213, 10.191, 19.709], [3.919, 7.666, 23.059], [0.452, 0.841, 19.35], [9.17, 10.501, 25.07], [7.418, 10.188, 23.252], [2.168, 2.445, 25.012], [10.098, 2.258, 16.626], [3.468, 6.296, 12.7], [3.921, 1.156, 24.637], [2.058, 9.952, 19.628], [8.95, 4.712, 19.59], [2.169, 7.695, 25.015], [0.419, 10.188, 23.249], [0.422, 7.667, 23.058], [2.087, 9.366, 17.566], [0.419, 4.938, 23.247], [5.669, 3.822, 23.54], [7.42, 1.154, 24.638], [2.166, 5.253, 25.066], [7.417, 7.668, 23.059], [1.944, 5.163, 16.871], [3.918, 2.417, 23.056], [7.419, 6.405, 24.638], [0.421, 2.416, 23.054], [9.169, 3.821, 23.539], [2.058, 8.889, 21.421], [5.67, 5.25, 25.069], [5.639, 3.586, 21.4], [3.918, 6.405, 24.64], [7.42, 2.417, 23.055], [5.746, 9.982, 19.68], [0.42, 6.404, 24.637], [9.169, 7.692, 25.012], [0.535, 2.22, 20.931], [3.919, 4.939, 23.251], [2.096, 6.39, 20.809], [9.169, 9.071, 23.544], [2.291, 1.003, 20.988], [3.922, 10.191, 23.248], [9.169, 2.441, 25.008], [7.33, 6.062, 19.231], [2.17, 9.071, 23.542], [3.848, 2.292, 20.999], [0.42, 1.156, 24.636], [5.854, 8.816, 21.347], [3.864, 7.323, 20.842], [3.888, 8.986, 19.693], [5.668, 10.499, 25.074], [7.325, 3.501, 19.317], [9.17, 5.251, 25.067], [2.194, 3.464, 21.432], [5.679, 4.982, 19.811], [2.831, 4.106, 14.619], [0.513, 7.477, 21.019], [5.67, 2.439, 25.007], [7.42, 4.939, 23.25], [5.666, 7.69, 25.014], [7.449, 3.331, 16.184], [2.778, 10.483, 13.143], [4.036, 10.333, 15.512], [0.324, 3.64, 19.411], [7.952, 7.842, 17.093], [9.434, 4.814, 17.548], [4.659, 8.601, 13.641], [5.51, 1.056, 21.002], [1.284, 8.928, 16.177], [0.626, 0.774, 12.728], [0.338, 8.757, 19.472], [6.168, 6.26, 13.304], [0.991, 5.608, 13.059], [5.586, 9.49, 17.666], [3.392, 4.843, 15.957], [9.34, 6.327, 20.725], [2.441, 2.513, 17.282], [4.599, 6.856, 13.705], [4.006, 2.316, 17.833], [9.209, 1.121, 21.158], [7.946, 4.396, 13.881], [4.232, 6.319, 15.334]]}, "run_times": ["melt and quench of 2 cells with the learned potential PET-MAD, 64 runs (166 atoms): 2,913 to 5,235 s each on 4 vCPUs (AMD EPYC, Intel Xeon).", "r²SCAN relaxation, 128 runs (166 atoms): 122 to 1,188 s each on 16 vCPUs (AMD EPYC, Intel Xeon).", "HSE06 single point, 4 runs (166 atoms): 581 to 1,053 s each on 16 vCPUs (AMD EPYC)."]}